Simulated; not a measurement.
{"fragment": "SiBr3", "formula": "SiBr3", "face": "TiSi(210)", "about": "Part of a network of reactions for the thermal atomic layer deposition of TiSi on itself. The slab was cut from the crystal at rev-vdW-DF2's lattice (a = 6.520, b = 3.632, c = 4.994 Å), and is 8.2 Å thick, with its lowest 56% of atoms held and Si outermost. In rev-vdW-DF2 it had the lowest surface energy of 38 endings of 9 low-index faces that aren't polar, each in its smallest cell, at chemical potentials midway between those of the film's equilibria with its two neighbouring solids. In rev-vdW-DF2's tests of this slab with Cl, CO and an adatom, a finer k-mesh than the energies' moved an energy of adsorption by up to 0.005 eV (0.3%), a wider cell (where the site was the same) by 0.006 eV (0.4%), and more held layers by 0.03 eV (1.6%), where the percentages are of those energies' mean size.", "method": "Plane-wave PAW DFT. rev-vdW-DF2 made the structures and vibrations, from starts that learned potentials proposed, and r²SCAN+rVV10, optB88-vdW and RPBE are single points on those structures. optB88-vdW is close kin to rev-vdW-DF2, so their agreement shows little, and RPBE has no dispersion, so it binds large fragments too weakly. A star marks what is adsorbed. Each fragment is alone in its cell on a clean face, where a film that grows is crowded and rough. Energies are electronic, with no zero-point energy unless they say so. The slab is Ti32Si32, with its lowest 36 atoms held, in a cell of 0.97 nm² by 25 Å, with a dipole correction. Its k-mesh is 2×2 shifted for structures and 3×3 shifted for energies, which are extrapolated from a Gaussian smearing of 0.2 eV. Each energy had a search for lower electronic states. rev-vdW-DF2's also tested for a magnet, and the other methods have spin only where it found one. Free molecules and solids were relaxed in rev-vdW-DF2 too, in cells and meshes of their own, and each method has one cutoff for them and the slab. Atoms count as bonded within 1.22 times the sum of their covalent radii plus 0.1 Å, and hollows of different stacking aren't told apart. Wavenumbers are with the slab held still, so by the reduced mass the stretch of a bond to one of its atoms is too low, by up to about half where that atom is much the lighter.", "search": "The learned potential PET-MAD relaxed 112 starts, which were made by docking it at random sites. It then tried 64 changes to the lowest. Another learned potential relaxed 144 more starts. DFT relaxed 4 of the proposed structures.", "known_errors": ["Against 9 binding energies of H, O and small molecules on Ru, Rh and Ir, derived from measurements, the mean absolute error was 0.33 eV (29% of the mean size) in rev-vdW-DF2, 0.49 (43%) in r²SCAN+rVV10, 0.33 (29%) in optB88-vdW and 0.29 (25%) in RPBE. In rev-vdW-DF2, all of them were too strong. RPBE's error is mostly that of NH₃ and two alkanes, which it binds too weakly or not at all. In rev-vdW-DF2, 7 differences between them of over 0.2 eV (0.61 on average) were 25% off, and 100% had the right sign. So rev-vdW-DF2 missed our pass mark (0.2 eV and 25%, with differences under 50% off and 85% right in sign). Trends between faces are barely tested. No measured case had a halogen, a precursor or a large ligand, or was on Mo or a compound.", "A random 75 early fragments were searched again, about three times as hard and from another seed. In rev-vdW-DF2 that found a state over 0.1 eV lower (3% of a mean formation energy) in 6 of them, by at most 0.8 eV. The larger ones among them had had about 50 to 65 starts on PET-MAD, where later ones have 112."], "first_starts_that_became_something_else_on_PET-MAD": {"SiBr2* + Br*": 17, "SiBr* + 2 Br*": 1}, "formation_energy_eV": {"reaction": "3 HBr(g) + SiH4(g) → SiBr3* + 3.5 H2(g)", "rev-vdW-DF2": -4.25, "r²SCAN+rVV10": -4.21, "optB88-vdW": -4.33, "RPBE": -2.81, "range": "1.52 eV, 39% of their mean size (0.12 eV without RPBE)", "signs": "agree"}, "in_rev-vdW-DF2": {"bonded": "Br to 1 Ti (×2); Si to 1 Ti", "bonds_to_the_slab_Å": {"Br1–Ti(s)": [2.66], "Si2–Ti(s)": [2.49], "Br3–Ti(s)": [2.71]}, "own_bonds_Å": {"Br1–Si2": 2.47, "Si2–Br3": 2.48, "Si2–Br4": 2.28}, "bader_charge_e": -0.75, "bader_charges_e": {"Br1": -0.57, "Si2": 1.02, "Br3": -0.57, "Br4": -0.63}, "work_function_eV": {"clean": 4.59, "with_it": 5.06}, "d_band_centre_of_the_bonded_atoms_when_clean_eV": 1.03, "largest_move_of_a_slab_atom_Å": 0.2, "wavenumbers_cm-1": "31 37 49 65 95 99 113 118 130 222 274 392", "poses_and_their_eV_above_it_on_the_structures_mesh": [["Br to 1 Ti (×2); Si to 1 Ti", 0.0], ["Br to 1 Ti (×2); Si to 1 Si and 1 Ti", 0.22]], "structure_Å": "Br1 0.00 0.00 2.35; Si2 2.22 -0.80 1.61; Br3 1.84 -3.12 2.38; Br4 3.50 -0.02 3.33; Ti(s) -0.20 0.66 -0.22; Ti(s) 2.66 -0.59 -0.83; Ti(s) 2.04 -3.73 -0.25"}, "doubts": ["Some of these results are doubtful; see the notes after them."], "notes_on_the_results": {"doubts": ["In DFT 2 of its 4 starts didn't stay whole, and the lowest of those became SiBr2* + Br*, so this minimum may be a high and short-lived one, whose energy is no guide to how strongly the face binds it."]}, "run_times": ["a search for a fragment's poses with the learned potential PET-MAD (68 atoms): 266 s on 16 vCPUs (AMD EPYC).", "relaxations with a learned potential, and not DFT (68 atoms): 16 s on one shared H100.", "rev-vdW-DF2 relaxation of a slab, 5 runs (64 to 68 atoms): 40 to 170 s each on 16 vCPUs (AMD EPYC, Intel Xeon).", "rev-vdW-DF2 single point on a slab, with a search for lower electronic states, 3 runs (64 to 68 atoms): 60 to 227 s each on 16 vCPUs (AMD EPYC, Intel Xeon).", "r²SCAN+rVV10 single point on a slab, with a search for lower electronic states, 2 runs (64 to 68 atoms): 164 to 346 s each on 16 vCPUs (Intel Xeon).", "optB88-vdW single point on a slab, with a search for lower electronic states, 2 runs (64 to 68 atoms): 65 to 72 s each on 16 vCPUs (Intel Xeon).", "RPBE single point on a slab, with a search for lower electronic states, 2 runs (64 to 68 atoms): 32 to 75 s each on 16 vCPUs (Intel Xeon).", "rev-vdW-DF2 force constants of an adsorbate by finite differences in the DFT code (68 atoms): 384 s on 16 vCPUs (Intel Xeon)."]}